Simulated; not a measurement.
{"formula": "CaSc2SiN4", "space_group": "Cmcm", "property": "refractive index and optical absorption", "method": {"name": "r²SCAN by independent particles, moved to HSE06's gap, without excitons, local fields, phonons or spin–orbit coupling", "program": "dft", "known_error": "In our tests on 54 crystals with direct gaps over 1.2 eV, it missed the refractive index measured below the gap by 3% on average, while Abbe numbers were about a quarter too high, and absorption near the edge was often only half the measured."}, "notes": ["The onsets share the error of HSE06's gap. In our tests on 150 semiconductors to which it gave 1 to 4 eV, HSE06 missed the measured gap by 0.3 eV on average, and was up to about 1 eV too narrow in ionic ones.", "Coordinates of k are in the reciprocal axes of the conventional cell.", "The remaining notes are on the crystal's structure and ground state.", "The gap in r²SCAN is typically 20 to 30% too narrow, by our tests."], "values": {"refractive_index_at_long_wavelengths": 2.43, "electronic_permittivity": 5.93, "refractive_index_at_589_nm": 2.56, "refractive_index_at_589_nm_by_polarisation": {"along a": 2.61, "along b": 2.62, "along c": 2.46}, "birefringence_at_long_wavelengths": 0.116, "birefringence_at_589_nm": 0.153, "abbe_number": null, "onset_of_direct_absorption_at_1_per_μm_eV": 2.77, "onset_above_band_gap_eV": 0.58, "onset_of_direct_absorption_at_10_per_μm_eV": 3.66, "direct_absorption_at_589_nm_per_μm": 0, "efficiency_of_an_ideal_solar_cell_0.5_μm_thick_by_direct_absorption_percent": 5.7}, "structure": {"cell": {"a": 3.125, "b": 11.001, "c": 11.002}, "sites": [["Ca", "4c", 0, 0.0988, 0.25], ["Sc", "8f", 0, 0.3694, 0.0365], ["Si", "4c", 0, 0.8279, 0.25], ["N", "4a", 0, 0, 0], ["N", "4c", 0, 0.4155, 0.25], ["N", "8f", 0, 0.2588, 0.6219]], "relaxed_in": "r²SCAN", "starting_structure": "a calculated one from the Alexandria database"}, "ground_state": {"method": "r²SCAN", "program": "dft", "energy_above_hull_meV_per_atom": 96, "magnetic_order": "none"}, "notes_on_the_results": {"notes": ["Every transition is moved up by 0.79 eV, which makes the least direct gap 2.60 eV, as in HSE06. The band gap in HSE06 is 2.19 eV, and without phonons nothing is absorbed between the two.", "The transition across r²SCAN's least direct gap, at the zone-boundary point k = (0, 1, 0), is forbidden or nearly so: its Kane energy 2|p|²/m is under 0.01 eV. The first transition at that point whose mean Kane energy is 1 eV or more lies 0.85 eV higher.", "Some polarisation reaches 1 per μm at 2.73 eV, and at 3.13 eV all of them do, a spread of 0.40 eV. By axis, it is first reached at 2.73 eV along a, 3.13 eV along b and 2.95 eV along c.", "Up to 10 eV, the mean ε₂, smoothed by 0.1 eV, has peaks of 6.0 at 5.1 eV and 8.1 at 7.2 eV.", "The mean index rises by 0.1244 from 656 to 486 nm, for an Abbe number of 12.6, which doesn't count, since the crystal absorbs at or near those wavelengths.", "Sunlight (AM1.5G) offers 10.8 mA/cm² above the band gap of 2.19 eV, of which a film 500 nm thick on a mirror, with no reflection at its front, absorbs 3.3 by direct transitions. With only the radiative loss of a perfect absorber with that gap, a film's efficiency would be 5.7%. With so indirect a gap a real film also absorbs with a phonon's help, as silicon does, and could be far more efficient."]}, "run_times": {"this_property": ["HSE06 single point (16 atoms, 96 k-points): 19 s on 16 vCPUs (AMD EPYC).", "r²SCAN single point with independent-particle optics (16 atoms, 96 k-points, 130 bands, k·p interpolation between the k-points): 66 s on 4 vCPUs (AMD EPYC).", "r²SCAN single point with independent-particle optics (16 atoms, 96 k-points, 1 k-point for the optics, 53 empty bands): 19 s on 4 vCPUs (AMD EPYC).", "Together these used 11 vCPU-minutes."]}}